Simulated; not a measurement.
{"formula": "Zr3N4", "space_group": "I-43d", "property": "infrared spectrum", "method": {"name": "r²SCAN, from the harmonic vibrations at Γ and the Born charges", "program": "dft", "known_error": "In our tests of r²SCAN on 200 measured infrared and Raman lines of 41 crystals, half of the frequencies were within 1.6% and nine in ten within 7%, soft ones worst, but no intensity was compared with a measurement."}, "notes": ["By symmetry, the optical modes are A1 + 3E, seen in Raman spectra alone; 5T2, seen in both Raman and infrared spectra; and 2A2 + 5T1, seen in neither.", "The lines are at their harmonic, transverse frequencies. Stability away from Γ wasn't calculated. Only some are described one by one, mostly the strongest. Intensities are areas, averaged over directions and for a mole of the formula as it's written. A relative one has the largest as 100, and is null where symmetry forbids the line. Only the main shares of the kinetic energy are given. A line with no motion named may still stretch bonds.", "The remaining notes are on the crystal's structure and ground state.", "The measured crystal that matches it was made under high pressure, and may be only metastable at normal pressure.", "A real form can lie above another if it is made at high pressure or temperature. DFT can also misrank two forms, as r²SCAN puts rutile above anatase, and hcp Co above bcc."], "caution": "Some of these results are doubtful; see the notes after them.", "values": {"infrared_active_lines": 5, "strongest_line_cm-1": 256, "its_intensity_km_per_mol": 5376, "total_intensity_km_per_mol": 14878, "highest_polar_longitudinal_frequency_cm-1": 635, "lines": [{"frequency_cm-1": 126, "symmetry": "T2", "relative_intensity": 0, "raman_active": true, "kinetic_energy": "Zr 98%"}, {"frequency_cm-1": 256, "symmetry": "T2", "relative_intensity": 100, "raman_active": true, "kinetic_energy": "N 50%, Zr 50%"}, {"frequency_cm-1": 344, "symmetry": "T2", "relative_intensity": 79, "raman_active": true, "kinetic_energy": "Zr 54%, N 46%"}, {"frequency_cm-1": 394, "symmetry": "T2", "relative_intensity": 97, "raman_active": true, "kinetic_energy": "N 92%", "motion": "stretches Zr–N"}, {"frequency_cm-1": 676, "symmetry": "E", "relative_intensity": null, "raman_active": true, "kinetic_energy": "N 100%", "motion": "stretches Zr–N"}], "all_absorbing_lines_cm-1": [126, 256, 344, 394, 494], "their_relative_intensities": [0, 100, 79, 97, 0]}, "structure": {"cell": {"a": 6.777}, "sites": [["Zr", "12a", 0.375, 0, 0.25], ["N", "16c", 0.0645, 0.0645, 0.0645]], "relaxed_in": "r²SCAN", "starting_structure": "a measured one from the Crystallography Open Database"}, "ground_state": {"method": "r²SCAN", "program": "dft", "energy_above_hull_meV_per_atom": 61, "magnetic_order": "none"}, "notes_on_the_results": {"notes": ["The second strongest line, at 394 cm⁻¹, is 97% as strong as the strongest, so a small error could make them change places.", "The Born charges, as means over directions and each element's atoms, are 5.11 for Zr and −3.83 for N. A flat surface's strongest phonon polariton, at which the permittivity is −1, lies at 617 cm⁻¹.", "The remaining notes are on the crystal's structure and ground state.", "The crystal lies 61 meV per atom above another structure of this formula, one from the Materials Project in space group Pnma.", "At its size, the gap in r²SCAN is typically 20 to 40% too narrow, by our tests, and can be under half the real one."]}, "run_times": {"this_property": ["r²SCAN DFPT Γ-point phonons, permittivity and Born charges with their ground state (14 atoms, 6×6×6 k-mesh, 6×6×6 k-mesh for the field's response in a reduced basis): 3.6 min on 16 vCPUs (AMD EPYC)."]}}